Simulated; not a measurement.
{"formula": "Tl2CaPaS4", "space_group": "P2/m", "property": "Bader charges", "method": {"name": "r²SCAN+rVV10, with Bader's analysis of the density", "program": "our DFT code", "known_error": "In our tests on over 100 crystals, our DFT code's and VASP's mean charges of an element differed by 0.01 e in the median, and by about 0.3 e at most, in perchlorates, where our DFT code's match a calculation with all the electrons."}, "notes": ["A Bader charge is not an oxidation state: in a salt it's usually smaller, and in an alloy it also counts how the atoms share the space.", "Our own script averages the atoms' charges, and gives any maximum of the density on a bond between two like atoms of a non-metal or metalloid to those atoms.", "Electrons between the atoms, as in an electride, count as an atom's unless the density has a maximum there.", "The values leave out spin–orbit coupling.", "The remaining notes are on the crystal's structure and ground state.", "Few compounds of Pa have been made, so a missing competing phase is likelier than usual.", "A partly filled 5f shell has several states in r²SCAN, and a calculation can end in one that is up to 0.1 eV per atom above the lowest, with another gap and another ranking of the magnetic orders.", "r²SCAN puts the filled 5f levels of protactinium too high and the empty ones too low, which can close a gap.", "r²SCAN+rVV10 can give a metal moments that are too large, or that the real one lacks, and can choose the wrong order."], "caution": "The crystal's structure or ground state is in some doubt; see the notes after the results.", "structure": {"cell": {"a": 7.023, "b": 4.032, "c": 7.813, "beta": 107.08}, "sites": [["Tl", "1a", 0, 0, 0], ["Tl", "1e", 0.5, 0.5, 0], ["Ca", "1f", 0, 0.5, 0.5], ["Pa", "1g", 0.5, 0, 0.5], ["S", "2m", 0.2485, 0, 0.7004], ["S", "2n", 0.2741, 0.5, 0.2964]], "relaxed_in": "r²SCAN+rVV10", "starting_structure": "a calculated one from the Alexandria database"}, "values": {"mean_charges_e": {"Tl": 0.6, "Ca": 1.51, "Pa": 2.2, "S": -1.23}, "mean_basin_volumes_Å3": {"Tl": 30.0, "Ca": 13.3, "Pa": 20.1, "S": 29.5}}, "ground_state": {"method": "r²SCAN+rVV10", "program": "our DFT code", "energy_above_hull_meV_per_atom": 30, "magnetic_order": "antiferromagnetic", "kind_of_order_is_decided_in_this_method": false}, "notes_on_the_results": {"notes": ["The remaining notes are on the crystal's structure and ground state.", "The ground state's moments on protactinium are the spins alone, without the orbital moments that spin–orbit coupling brings. The real moments on protactinium, and their order, may be quite different, or they may vanish.", "The magnetic order is undecided, since the lowest states are too close to rank with confidence.", "Spin–orbit coupling takes the ground state's density of states at the Fermi level from 0.23 to 0.50 per eV per atom."]}, "run_times": {"this_property": ["Our DFT code, r²SCAN+rVV10 single point with Bader charges (16 atoms, 216 k-points, spin-polarised): 2.7 min on 16 vCPUs (Intel Xeon)."]}}